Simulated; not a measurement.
{"formula": "Er(HSO4)3", "space_group": "P2_1/c", "property": "electric field gradients and quadrupole couplings", "method": {"name": "r²SCAN", "program": "our DFT code", "known_error": "In our tests on 74 crystals, 83 quadrupole couplings of various elements lay typically 10% from the measured ones, and within 25% four times in five, though small ones can be far off."}, "notes": ["The gradients are for atoms at rest. Vzz is the tensor's principal value of largest size. A coupling is the size of eQVzz/h, for the isotope's tabulated quadrupole moment Q (Stone, IAEA, INDC(NDS)-0833, 2021). A site's number counts its element's sites in the structure's order.", "Our tests had no ²H. Where water or a CH₃, NH₃ or NH₄ group turns, a measured coupling is an average, and can be far smaller.", "Any hyperfine field from the 4f moments of Er is left out.", "The remaining notes are on the crystal's structure and ground state.", "Er is calculated as trivalent, with its 4f electrons held in the core, so their moment and levels are left out. Its PAW file is pslibrary's, regenerated with an added f projector that was set by agreement with VASP.", "The gap in r²SCAN is usually too narrow, but the 4f levels that are left out, above all Pr's and Tb's, can really lie inside a wide gap, and make the real one narrower still."], "caution": "Some of these results are doubtful; see the notes after them.", "structure": {"cell": {"a": 5.202, "b": 13.547, "c": 13.242, "beta": 110.67}, "sites": [["Er", "4e", 0.2505, 0.1942, 0.4784], ["H", "4e", 0.0188, 0.5039, 0.3881], ["H", "4e", 0.2204, 0.6526, 0.7835], ["H", "4e", 0.3636, 0.578, 0.3097], ["S", "4e", 0.1152, 0.5605, 0.8909], ["S", "4e", 0.2108, 0.6248, 0.4907], ["S", "4e", 0.4508, 0.7019, 0.2274], ["O", "4e", 0.0188, 0.1945, 0.0458], ["O", "4e", 0.0721, 0.6036, 0.7777], ["O", "4e", 0.1273, 0.0865, 0.5838], ["O", "4e", 0.1394, 0.0451, 0.3807], ["O", "4e", 0.1676, 0.5519, 0.393], ["O", "4e", 0.1764, 0.7118, 0.1459], ["O", "4e", 0.2191, 0.5675, 0.5836], ["O", "4e", 0.3331, 0.213, 0.3169], ["O", "4e", 0.3612, 0.607, 0.967], ["O", "4e", 0.4764, 0.7303, 0.8167], ["O", "4e", 0.4725, 0.6704, 0.5011], ["O", "4e", 0.4884, 0.5944, 0.2708]], "relaxed_in": "r²SCAN", "starting_structure": "a calculated one from the Materials Project"}, "values": {"sites": {"Er": {"Vzz_1e21_V_per_m2": null}, "H1": {"Vzz_1e21_V_per_m2": 2.97, "asymmetry": 0.16, "isotope": "2H", "quadrupole_coupling_size_MHz": 0.205, "highest_NQR_line_MHz": 0.162}, "H2": {"Vzz_1e21_V_per_m2": 2.78, "asymmetry": 0.2, "isotope": "2H", "quadrupole_coupling_size_MHz": 0.192, "highest_NQR_line_MHz": 0.153}, "H3": {"Vzz_1e21_V_per_m2": 3.29, "asymmetry": 0.13, "isotope": "2H", "quadrupole_coupling_size_MHz": 0.227, "highest_NQR_line_MHz": 0.178}, "S1": {"Vzz_1e21_V_per_m2": 3.66, "asymmetry": 0.51, "isotope": "33S", "quadrupole_coupling_size_MHz": 6.15, "highest_NQR_line_MHz": 3.2}, "S2": {"Vzz_1e21_V_per_m2": 4.7, "asymmetry": 0.57, "isotope": "33S", "quadrupole_coupling_size_MHz": 7.88, "highest_NQR_line_MHz": 4.15}, "S3": {"Vzz_1e21_V_per_m2": 3.62, "asymmetry": 0.56, "isotope": "33S", "quadrupole_coupling_size_MHz": 6.08, "highest_NQR_line_MHz": 3.2}, "O1": {"Vzz_1e21_V_per_m2": 13.9, "asymmetry": 0.05, "Vzz_axis": "towards a neighbouring S", "isotope": "17O", "quadrupole_coupling_size_MHz": 8.59, "highest_NQR_line_MHz": 2.58}, "O2": {"Vzz_1e21_V_per_m2": 15.3, "asymmetry": 0.87, "Vzz_axis": "at 49° to the line to its nearest atom, an H", "isotope": "17O", "quadrupole_coupling_size_MHz": 9.45, "highest_NQR_line_MHz": 2.55}, "O3": {"Vzz_1e21_V_per_m2": 13.7, "asymmetry": 0.11, "Vzz_axis": "towards a neighbouring S", "isotope": "17O", "quadrupole_coupling_size_MHz": 8.47, "highest_NQR_line_MHz": 2.53}, "O4": {"Vzz_1e21_V_per_m2": 13.6, "asymmetry": 0.14, "Vzz_axis": "towards a neighbouring S", "isotope": "17O", "quadrupole_coupling_size_MHz": 8.45, "highest_NQR_line_MHz": 2.52}, "O5": {"Vzz_1e21_V_per_m2": -15.2, "asymmetry": 0.93, "Vzz_axis": "at 90° to the line to its nearest atom, an H", "isotope": "17O", "quadrupole_coupling_size_MHz": 9.39, "highest_NQR_line_MHz": 2.51}, "O6": {"Vzz_1e21_V_per_m2": 14.0, "asymmetry": 0.05, "Vzz_axis": "towards a neighbouring S", "isotope": "17O", "quadrupole_coupling_size_MHz": 8.67, "highest_NQR_line_MHz": 2.6}, "O7": {"Vzz_1e21_V_per_m2": 13.0, "asymmetry": 0.17, "Vzz_axis": "towards a neighbouring S", "isotope": "17O", "quadrupole_coupling_size_MHz": 8.03, "highest_NQR_line_MHz": 2.39}, "O8": {"Vzz_1e21_V_per_m2": 13.8, "asymmetry": 0.08, "Vzz_axis": "towards a neighbouring S", "isotope": "17O", "quadrupole_coupling_size_MHz": 8.52, "highest_NQR_line_MHz": 2.55}, "O9": {"Vzz_1e21_V_per_m2": 13.8, "asymmetry": 0.1, "Vzz_axis": "towards a neighbouring S", "isotope": "17O", "quadrupole_coupling_size_MHz": 8.57, "highest_NQR_line_MHz": 2.57}, "O10": {"Vzz_1e21_V_per_m2": 13.7, "asymmetry": 0.15, "Vzz_axis": "towards a neighbouring S", "isotope": "17O", "quadrupole_coupling_size_MHz": 8.5, "highest_NQR_line_MHz": 2.54}, "O11": {"Vzz_1e21_V_per_m2": 14.0, "asymmetry": 0.09, "Vzz_axis": "towards a neighbouring S", "isotope": "17O", "quadrupole_coupling_size_MHz": 8.67, "highest_NQR_line_MHz": 2.6}, "O12": {"Vzz_1e21_V_per_m2": 15.5, "asymmetry": 0.88, "Vzz_axis": "at 44° to the line to its nearest atom, an H", "isotope": "17O", "quadrupole_coupling_size_MHz": 9.58, "highest_NQR_line_MHz": 2.58}}}, "ground_state": {"method": "r²SCAN", "program": "our DFT code", "energy_above_hull_meV_per_atom": 0, "magnetic_order_without_4f_moments": "none"}, "notes_on_the_results": {"notes": ["In 10²¹ V/m², Vzz comes out as +7.99 (asymmetry 0.85) at Er. That isn't given as a value, since the 4f electrons are frozen as a round shell, which leaves out their own gradient.", "By Löwdin's projections, O12's p orbital along the axis of Vzz holds 1.37 electrons, and the two across it 1.79 each on average; O2's p orbital along the axis of Vzz holds 1.38 electrons, and the two across it 1.79 each on average; O5's p orbital along the axis of Vzz holds 1.90 electrons, and the two across it 1.54 each on average. These counts move charge from anions to cations, so they compare only between sites with like neighbours, and to about 0.03 electron. In our tests such counts followed large changes of a gradient, but not always those of about 10%.", "Where the asymmetry is near 1, Vzz's sign and axis say little."]}, "run_times": {"this_property": ["Our DFT code, r²SCAN single point with electric field gradients (76 atoms, 48 k-points): 53 s on 16 vCPUs (AMD EPYC).", "Our DFT code, r²SCAN single point (76 atoms, 48 k-points): 1.7 min on 16 vCPUs (AMD EPYC).", "Together these used 41 vCPU-minutes."]}}